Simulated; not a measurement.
{"formula": "GeAs2O4", "space_group": "P2_1/c", "property": "point defect", "of": {"defect": "Er on Ge's site"}, "method": {"name": "HSE06 supercell at one k-point, with the atoms held where r²SCAN left them after a search in PBEsol, and corrected for its size, with the 4f electrons of Er held in the core, as many as Er³⁺ has", "program": "VASP 6.6.1, with our DFT code for the band gap and the permittivities, and pydefect 0.10.1 for the correction", "known_error": "This sort of defect wasn't checked systematically, but donors' levels deeper than 0.1 eV were 0.3 eV from measured ones on average, and anion vacancies' 0.5 eV; any level at which the 4f shell of Er gains or loses an electron is missing, and so is any charge that needs one."}, "notes": ["Charges from +1 to −1 were calculated, in a supercell of 84 atoms whose images lie 10.5 Å apart. There, at one mean-value k-point, away from Γ, VASP relaxed eleven defect structures with PBEsol, and then, with r²SCAN, the best at each charge that the defect held. A relaxation stops, often at its first step in the second functional, once it is predicted to gain under 4 meV more in the first or 8 meV in the second, and that gain is counted. One that runs out of steps may have up to 50 meV left. The size correction (after Kumagai and Oba) uses a static permittivity of 7.8 to 16.6 by axis.", "The 4f electrons of Er are held in the core, so any band edge, level or trapping that they would bring is left out.", "Only the nearest neighbours are listed, so longer bonds may be left out.", "The remaining notes are on the crystal's structure and ground state.", "The gap in r²SCAN is typically 20 to 30% too narrow, by our tests."], "caution": "Some of these results are doubtful; see the notes after them.", "values": {"host_band_gap_eV": 3.98, "stable_charges": [1, 0, -1], "transition_levels": [{"charges": "+1/0", "above_valence_band_eV": 2.3, "below_conduction_band_eV": 1.68}, {"charges": "0/-1", "above_valence_band_eV": 2.42, "below_conduction_band_eV": 1.56}]}, "structure": {"cell": {"a": 6.948, "b": 11.802, "c": 5.835, "beta": 110.27}, "sites": [["Ge", "4e", 0.0034, 0.1766, 0.4376], ["As", "4e", 0.2713, 0.5867, 0.7144], ["As", "4e", 0.3775, 0.1403, -0.0005], ["O", "4e", 0.1661, 0.703, 0.5212], ["O", "4e", 0.1737, 0.2269, 0.8097], ["O", "4e", 0.2173, 0.0172, 0.972], ["O", "4e", 0.4613, 0.1056, 0.7471]], "relaxed_in": "r²SCAN", "starting_structure": "a guess, made by putting other elements into another crystal's structure, and relaxing or resizing it with learned potentials"}, "ground_state": {"method": "r²SCAN", "program": "our DFT code", "energy_above_hull_meV_per_atom": 147, "magnetic_order": "none"}, "notes_on_the_results": {"notes": ["VASP then ran HSE06 on three of the defect's structures and on the perfect cell, with the atoms held. Those are the states that were stable in r²SCAN or might become so, and the hybrid hasn't tested any other charge. The valence-band top is the perfect cell's highest level, moved by r²SCAN's step from its k-point to the true top, and the gap of 4.0 eV is HSE06's by our DFT code.", "As the Fermi level rises through the gap, the defect's charge goes from +1 to 0, then −1. (+1/0) lies 2.30 eV above the valence-band top and 1.68 eV below the conduction-band bottom. (0/−1) lies 2.42 eV above the valence-band top and 1.56 eV below the conduction-band bottom.", "Counting from the valence-band top, the study from r²SCAN's energies, in the same gap, has (+1/0) at 2.18 eV; (0/−1) at 2.36 eV.", "At a charge of +1, it has 5 O at 2.12 to 2.43 Å, where Ge had 3 O at 1.91 to 2.17 Å, and lies 0.5 Å off the site, and one O atom has moved 0.9 Å towards the defect's site. At a charge of 0, with one unpaired electron and 69% of the atoms' spin on one As, it has 5 O at 2.10 to 2.30 Å, where Ge had 3 O at 1.91 to 2.17 Å, and lies 0.6 Å off the site, and one O atom has moved 1.2 Å towards the defect's site. At a charge of −1, it has 5 O at 2.10 to 2.30 Å, where Ge had 3 O at 1.91 to 2.17 Å, and lies 0.5 Å off the site, and one O atom has moved 1.5 Å off its site.", "The charge 0 is stable by only 0.06 eV, which is within this method's error, so it may not be stable at all. HSE06 often makes so wide a gap too narrow, by a few tenths of an eV or, in the widest, by over 2 eV, so levels may lie further from one edge or both than is given, and one just inside the true gap may be missed."]}, "run_times": {"this_property": ["Our DFT code, r²SCAN single point (28 atoms, 24 k-points): 35 s on 4 vCPUs (Intel Xeon).", "Our DFT code, HSE06 single point with band energies (28 atoms, 12 k-points, bands at 4 k-points): 1.8 min on 16 vCPUs (AMD EPYC).", "Our DFT code, r²SCAN single point with band energies (28 atoms, 48 k-points, bands at 4 k-points): 14 s on 16 vCPUs (Intel Xeon).", "Our DFT code, r²SCAN DFPT Γ-point phonons, permittivity and Born charges with their ground state (28 atoms, 24 k-points, further k-points of its own for the field's response): 50 s on 16 vCPUs (AMD EPYC).", "pydefect, finite-size charge corrections, 12 runs: 2 to 4 s each on 4 vCPUs, summing to 34 s.", "Its runs, timed or not, include those on the perfect crystal, and the semilocal search for the defect's structures."]}}